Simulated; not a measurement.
{"formula": "CoRh4Zn2Sn", "space_group": "P4/mmm", "property": "optical response and colour of a metal", "method": {"name": "r²SCAN", "program": "dft", "known_error": "In our tests on 21 metals, its reflectance near 633 nm missed the measured one by 4 percentage points in the median, but by 19 to 28 in copper, TiN and AuAl₂, and in an earlier test by 38 in VN."}, "notes": ["The spectrum is that of independent particles, without local fields or spin–orbit coupling. The free electrons' damping isn't calculated, but taken as 0.1 eV. The transitions between bands are smeared by 0.1 eV, and their lifetimes, which would smooth peaks and dips, are left out.", "A reflectance is a flat surface's at normal incidence, and the colour is that of its mirror reflection in daylight. They and ε are means over polarisations. The film is free-standing and has that mean ε, and the sunlight is AM1.5G. The sphere is far smaller than the wavelength, and a value for a range is a mean over photon energy.", "These are the figures of the magnetic order that is given, and can change much with that order. The plasma energy and colour can be far off if the moments are false.", "The lowest plasmon is taken as the first energy at which ε₁ rises through zero with an ε₂ under 2, or under 5 if that zero is sharp. The strongest peak of energy loss can lie far higher. Over 8 eV ε₁ often grazes zero, so the plasmon can be many eV wide, and another zero could have counted. Its energy hasn't been tested against measurement.", "The remaining notes are on the crystal's structure and ground state.", "r²SCAN puts the magnetic metals Cr, Fe and Co too low in energy beside many of their compounds, so one that has been made can seem unstable, most of all where that element is among its competing phases.", "r²SCAN can give a metal moments that are too large, or that the real one lacks, and can choose the wrong order."], "values": {"unscreened_plasma_energy_of_free_electrons_eV": 3.99, "least_unscreened_plasma_energy_over_polarisations_eV": 3.8, "polarisation_of_plasmon_and_onset": "none, as they are those of the mean ε", "lowest_plasmon_eV": 15.5, "interband_onset_eV": null, "reflectance_percent": {"450 nm": 56, "550 nm": 56, "633 nm": 56, "650 nm": 56}, "permittivity_at_633_nm": {"ε1": 2.1, "ε2": 25}, "interband_ε2": {"0.5 eV": 31, "0.75 eV": 31, "1 eV": 37, "1.25 eV": 32, "1.5 eV": 27, "2 eV": 25, "3 eV": 14, "5 eV": 5.9}, "colour_CIELAB": {"L*": 80, "a*": 1, "b*": 0, "C*": 1}, "sunlight_absorbed_by_an_opaque_piece_percent": 42, "daylight_through_a_10_nm_film_percent": 20, "width_of_hyperbolic_range_eV": 0.0, "absorption_of_a_small_sphere_in_water_um2_per_um3": {"400 to 700 nm": 14, "700 to 1350 nm": 4.6}, "mean_interband_ε2_from_800_to_2500_nm": 31}, "structure": {"cell": {"a": 4.305, "c": 6.042}, "sites": [["Co", "1a", 0, 0, 0], ["Rh", "4i", 0, 0.5, 0.2421], ["Zn", "1b", 0, 0, 0.5], ["Zn", "1c", 0.5, 0.5, 0], ["Sn", "1d", 0.5, 0.5, 0.5]], "relaxed_in": "r²SCAN", "starting_structure": "a calculated one from the Open Quantum Materials Database"}, "ground_state": {"method": "r²SCAN", "program": "dft", "energy_above_hull_meV_per_atom": 53, "magnetic_order": "ferromagnetic"}, "notes_on_the_results": {"notes": ["The free electrons' plasma energy is 3.99 eV (4.1 across c and 3.8 along c). The mean ε₁ first rises through zero at 0.67 eV, but with an ε₂ of 32 that is too damped to count as a plasmon. The lowest zero that is sharp, or has little loss, is the plasmon at 15.50 eV.", "Up to 8 eV, the mean ε₂ of the transitions between bands has a local peak of 37 at 1.0 eV. It is already over 1 at 0.3 eV, the lowest energy that is looked at, so no onset is given. A clear window, in which it stays under 1 just above the plasmon, is looked for only where the plasmon lies under 5 eV.", "The absorption of a small sphere of it in water has no strong, clear peak between 0.5 and 5 eV, but rises to 59 μm² per μm³ by 5 eV. The sphere's plasmon needs ε₁ near −3.5 and a small ε₂.", "From 1.61 eV to 1.83 eV, ε₁ is negative for one polarisation and positive for another, and that is the widest of several such stretches. But to count as hyperbolic it has to be larger in size than ε₂ in both, and no such range is 0.05 eV wide. Within that stretch it comes nearest at 1.72 eV, where ε is 4.2 + 26i across c and −1.6 + 25i along c."]}, "run_times": {"this_property": ["r²SCAN single point with independent-particle optics (8 atoms, 784 k-points, 196-point k-mesh for the optics, 126 bands, k·p interpolation between the k-points, spin-polarised): 4.6 min on 4 vCPUs (Intel Xeon)."]}}